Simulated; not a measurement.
{"formula": "Ni6GaGe", "space_group": "P4/mmm", "property": "magnetic ground state among collinear orders", "method": {"name": "r²SCAN", "program": "dft", "known_error": "On metals of V to Ni other than oxides and halides in our tests, it told rightly whether a magnet has a net moment or is an antiferromagnet in 82 of 96, made strong magnets' net moments 14% too large on average, and gave moments to 13 of 22 that have no magnetic order. Its competing phases and elements may have used any of our builds. Put on one zero, their energies agreed within 0.13 meV per atom in nine of ten, but about one magnetic run in fifty ended in another state."}, "notes": ["The moments are spins alone, and a site's is that within a sphere whose radius is about 0.4 of its atom's shortest bond.", "A label such as Ni1 counts that element's sites, in the structure's order.", "Moments that are too large can reverse the polarisation's sign, as they do in iron.", "In our tests r²SCAN made most magnetic metals' net moments too large, a few by over half. A weak moment can be several times too large, and even a large one may not be real."], "caution": "Some of these results are doubtful; see the notes after them.", "values": {"magnetic_order": "ferromagnetic", "kind_of_order_is_decided_in_this_method": true, "net_moment_μB_per_formula_unit": 1.29, "magnetisation_T": 0.17, "site_moments_μB": {"Ni1": 0.26, "Ni2": 0.26}, "spin_polarisation_at_fermi_level_percent": -75, "list_of_orders": [{"order": "parallel spins", "energy_meV_per_magnetic_atom": 0}, {"order": "no moments", "energy_meV_per_magnetic_atom": 13.5}]}, "structure": {"cell": {"a": 5, "c": 3.536}, "sites": [["Ni", "2e", 0, 0.5, 0.5], ["Ni", "4j", 0.2505, 0.2505, 0], ["Ga", "1b", 0, 0, 0.5], ["Ge", "1d", 0.5, 0.5, 0.5]], "relaxed_in": "r²SCAN", "starting_structure": "a calculated one from the Alexandria database"}, "ground_state": {"method": "r²SCAN", "program": "dft", "energy_above_hull_meV_per_atom": 0}, "notes_on_the_results": {"notes": ["By their coarse meshes of k-points, the list's energies can be several meV off.", "The polarisation is averaged over about 0.1 eV, and is negative since it favours the minority spin.", "DFT often gives a metal weak moments that the real one lacks, so this one's may not be real.", "This is the lowest state found from 16 collinear starts. The list's distances and energies, per Ni, are from rougher runs with fewer k-points, on the structure relaxed from parallel spins. With the full k-points, and relaxed only where that promised a gain, the best other state lies 13.7 meV per Ni higher."]}}